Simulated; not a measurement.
{"material": "amorphous Ga₂O₃", "defect": "P in place of O", "method": "These results are calculated by density functional theory, in the hybrid HSE06 unless a key names another functional. The film is modelled by 6 periodic cells, with no surface, which were chosen from 8 for a low energy and a wide gap. First the learned potential PET-MAD-S 1.6 quenched them from the melt at about 50 K/ps, with springs to keep hot anions from pairing. r²SCAN then aged each by keeping whichever of over 100 local disturbances lowered it, and r²SCAN+rVV10 relaxed it to zero stress. Plain r²SCAN then relaxed its atoms once more. Each site is a random O atom of a cell. The film only relaxes about the defect, and isn't melted or annealed with it, so an impurity that was there during growth may be bonded otherwise. Our plane-wave PAW DFT code relaxed each charge at fixed volume and spin, first in r²SCAN (500 eV) from distorted starts and from the neighbouring charges' structures, and then in HSE06 (450 eV) from the best of those, at the k-point (¼, ¼, ¼), with Γ too for the band edges. Spin–orbit coupling and zero-point motion are left out. Charged cells have Kumagai and Oba's correction, and vertical levels that of Gake et al., both in our own code, with the film's dielectric constants from perturbation theory in r²SCAN, at Γ in one to three of its cells.", "known_error": "In our tests, mostly on vacancies, H and main-group guests in oxides and nitrides, a site's thermodynamic level in HSE06 moved by 0.05 eV in VASP at the same structures (root mean square), by 0.2 in a cell four times as large, and by 0.2 with 60% more starts, which moved a mean of six sites by 0.1. Most hardly moved, and a few by 1 eV or more. Those starts moved HSE06's vertical levels by 0.4 eV, and formation energies in both HSE06 and r²SCAN by 0.2, apart from two sites in Si₃N₄. Where we compared them, HSE06's gaps of such cells lay from about 1.5 eV under measured ones (SiO₂ and AlN) to about 1 over (Nb₂O₅), so whether a level near an edge is in a real film's gap isn't settled.", "check_against_measurements": "In HSE06, eleven vertical levels in amorphous oxides were 0.9 eV from measured absorption, photoemission and detrapping energies (root mean square), which misses our bar of 0.6, though an absorption also has the attraction that these leave out. The error in a change was 1.2 eV, against 2.1 for predicting none. HSE06's thermodynamic levels in two silicate glasses failed against redox potentials in melts: under 80% of pairs were in order, and changes were worse than predicting none. A melt compensates each charge and these cells don't, and the errors follow the defect's charge, by about 1 eV for each unit.", "definitions": "A level is the Fermi level at which two relaxed charges are equal in energy, whatever barrier lies between them. A vertical level keeps the atoms of its first charge, and has no attraction between electron and hole. Each method's edges are its own highest filled and lowest empty levels of the same cell with nothing added. They can be tail states, and they and the film's own traps can lie on the miscoordinated atoms that a fast quench leaves. U is the level at which a charge gains an electron less that at which it loses one. It is given only at sites where every carrier is on or beside the defect, so its mean needn't be the difference of the mean levels. A carrier counts as spread if under about half of it lies in a sphere of 15 atoms' volume. So small a cell can't hold a shallow, hydrogen-like state. A state with no unpaired electron is spin-restricted. Each method has its own state of each charge, which is the lowest that it found, except that one with a spread carrier has to be 0.7 eV lower to count, and one with a carrier trapped elsewhere 0.5 eV. Charges that weren't tried can be lower, as the film itself can trap further carriers. A bond is any contact within 0.45 Å of the covalent radii's sum that no third atom bridges at over 80°. Formation energies have the Fermi level at the method's own valence edge, and exchange atoms with black P and O₂ molecules. They leave out what the glass itself gained, where undoing the defect shows a gain. An atom's spin or share is that in its Voronoi cell.", "charges_tried": ["+1", "0", "−1"], "site": "4 of 6", "place_angstrom": [9.33, 5.82, 0.39], "bonds_of_the_O_that_was_there_in_r2scan": "Ga at 1.89, Ga at 1.97, Ga at 2.01, Ga at 2.11 Å", "the_host_cells_atoms_by_number_of_bonds_in_r2scan": {"Ga": {"4": 15, "5": 23, "6": 4}, "O": {"3": 53, "4": 10}}, "structure_before_relaxing_made_from_the_r2scan_host": {"lattice_angstrom": [[10.569, -0.073, -0.268], [-0.071, 10.594, 0.08], [-0.266, 0.076, 10.57]], "positions_angstrom": {"Ga1": [5.75, 8.42, 4.75], "Ga2": [0.6, 3.63, 4.98], "Ga3": [1.84, 9.27, 3.07], "Ga4": [3.6, 7.51, 6.93], "Ga5": [6.19, 9.57, 7.2], "Ga6": [1.08, 9.78, 0.24], "Ga7": [9.38, 9.26, 2.07], "Ga8": [5.06, 2.81, 3.34], "Ga9": [3.12, 1.49, 0.92], "Ga10": [7.86, 6.61, 6.37], "Ga11": [5.91, 2.19, 6.37], "Ga12": [7.28, 0.48, 4.23], "Ga13": [10.01, 6.97, 4.43], "Ga14": [1.47, 3.83, 9.96], "Ga15": [7.93, 7.07, 0.19], "Ga16": [7.8, 3.69, 4.24], "Ga17": [5.35, 0.47, 9.79], "Ga18": [3.54, 5.74, 9.87], "Ga19": [9.54, 4.31, 1.7], "Ga20": [6.12, 4.52, 1.06], "Ga21": [9.98, 2.07, 9.99], "Ga22": [9.15, 9.82, 6.56], "Ga23": [0.94, 1.61, 7.55], "Ga24": [0.95, 8.21, 8.66], "Ga25": [3.84, 2.69, 8.31], "Ga26": [8.58, 10.05, 9.67], "Ga27": [7.16, 2.46, 9.34], "Ga28": [0.76, 6.53, 0.89], "Ga29": [4.34, 7.13, 2.34], "Ga30": [9.33, 5.62, 9.03], "Ga31": [4.71, 10.16, 2.38], "Ga32": [2.49, 4.43, 2.23], "Ga33": [7.83, 1.65, 1.48], "Ga34": [2.11, 6.01, 4.49], "Ga35": [7.45, 6.41, 3.06], "Ga36": [10.12, 1.03, 3.78], "Ga37": [4.97, 4.96, 5.73], "Ga38": [6.31, 5.44, 8.51], "Ga39": [8.95, 3.47, 7.28], "Ga40": [2.84, 1.27, 5.24], "Ga41": [1.12, 9.18, 5.79], "Ga42": [4.0, 8.6, 9.93], "O43": [0.43, -0.04, 6.88], "O44": [8.92, 7.64, 2.99], "O45": [-0.41, 0.32, 0.46], "O46": [7.54, 6.81, 8.97], "O47": [5.89, 4.25, 4.35], "O48": [6.12, 6.02, 6.78], "O49": [4.56, 4.07, 2.01], "O50": [2.29, 5.37, 0.38], "O51": [9.59, 3.0, 3.75], "O52": [5.73, 6.98, 3.63], "O53": [3.86, 1.63, 9.93], "O54": [7.19, 0.71, 10.33], "O55": [4.38, 1.34, 2.3], "O56": [2.17, 10.56, 1.52], "O57": [2.04, 2.95, 1.13], "O58": [0.43, 5.53, 5.16], "O59": [4.7, 8.76, 6.19], "O60": [2.31, 4.08, 4.12], "O61": [7.86, 4.58, 2.51], "O62": [4.3, 7.1, 0.54], "O63": [6.68, 6.37, 1.3], "O64": [6.91, 2.1, 3.29], "O65": [10.26, 9.3, 9.02], "O66": [3.53, 6.12, 5.72], "O67": [3.68, 8.76, 2.95], "O68": [2.22, 9.07, 9.74], "O69": [0.75, 8.31, 1.51], "O70": [6.37, 0.44, 5.93], "O71": [5.17, 9.58, 8.74], "O72": [8.52, 0.3, 2.54], "O73": [7.92, 9.82, 7.95], "O74": [8.43, 8.77, 0.51], "O75": [5.74, 1.76, 8.3], "O76": [0.14, 10.06, 3.44], "O77": [2.75, 1.69, 7.1], "O78": [1.07, 1.89, 9.39], "O79": [8.8, 1.91, 8.52], "O80": [5.22, 4.94, 9.88], "O81": [4.89, 3.67, 7.04], "O82": [0.3, 6.75, 9.53], "O83": [6.77, 2.88, 0.52], "O84": [4.49, 2.01, 4.93], "O85": [3.97, 7.07, 8.64], "O86": [7.25, 8.35, 5.93], "O87": [0.05, 3.09, 6.8], "O88": [1.87, 8.08, 7.09], "O89": [2.86, 4.19, 8.85], "O90": [5.04, 9.78, 0.63], "O91": [2.44, 10.11, 4.85], "O92": [8.91, 0.4, 5.08], "O93": [0.57, 5.19, 2.26], "O94": [6.11, 9.78, 3.55], "O95": [9.38, 2.64, 0.97], "O96": [9.92, 8.24, 5.85], "O97": [7.6, 4.12, 8.68], "O98": [9.11, 5.48, 7.18], "O99": [8.26, 5.86, 4.7], "O100": [1.15, 1.82, 4.69], "O101": [10.25, 3.99, 9.39], "O102": [7.62, 3.04, 6.01], "O103": [1.25, 7.81, 4.33], "O104": [2.91, 6.18, 2.83], "P105": [9.33, 5.82, 0.39]}}, "gap_in_hse06_ev": 3.67, "gap_in_r2scan_ev": 2.52, "levels": [{"charges": "+1/0", "above_valence_edge_in_hse06_ev": 4.17, "below_conduction_edge_in_hse06_ev": -0.49, "above_valence_edge_in_r2scan_ev": 3.11, "notes_on_hse06": ["Here it lies above the conduction edge, so charge 0 is at best metastable."]}, {"charges": "0/−1", "above_valence_edge_in_hse06_ev": 2.53, "below_conduction_edge_in_hse06_ev": 1.14, "above_valence_edge_in_r2scan_ev": 1.76}, {"charges": "+1/−1", "above_valence_edge_in_hse06_ev": 3.35, "below_conduction_edge_in_hse06_ev": 0.32, "above_valence_edge_in_r2scan_ev": 2.44}], "vertical_levels": [{"from_charge": "0", "to_charge": "+1", "above_valence_edge_in_hse06_ev": 1.01, "below_conduction_edge_in_hse06_ev": 2.67}, {"from_charge": "0", "to_charge": "−1", "above_valence_edge_in_hse06_ev": 3.87, "below_conduction_edge_in_hse06_ev": -0.19, "notes_on_hse06": ["Here it lies within the conduction band."]}, {"from_charge": "−1", "to_charge": "0", "above_valence_edge_in_hse06_ev": 1.09, "below_conduction_edge_in_hse06_ev": 2.58}], "u_by_charge_in_hse06_ev": {"0": -1.64}, "states_in_hse06": [{"charge": "+1", "unpaired_electrons": 0, "carriers": "on or beside the defect", "lowest_of_the_charges_tried_at_fermi_levels": "below 3.35 eV", "formation_energy_in_r2scan_ev": 2.34, "correction_included_in_hse06_ev": 0.19, "bonds_of_the_added_P": "O at 1.60, Ga at 2.31, Ga at 2.33, Ga at 2.36 Å", "new_bonds_between_anions": ["O93–P105 at 1.60 Å"], "unpaired_electrons_tried_in_either_method": [0, 2], "starts": {"HSE06": 1, "r²SCAN": 15}, "largest_force_ev_per_angstrom": 0.056, "relaxed_positions_of_atoms_that_moved_over_0.15_angstrom": {"Ga1": [5.12, 8.63, 4.51], "Ga2": [0.42, 3.61, 4.91], "Ga3": [1.8, 9.14, 3.23], "Ga6": [1.69, 10.0, 0.44], "Ga7": [9.14, 9.27, 2.17], "Ga8": [5.13, 2.76, 3.49], "Ga9": [3.64, 1.77, 0.82], "Ga10": [7.76, 6.67, 6.49], "Ga11": [6.38, 2.23, 6.71], "Ga15": [7.76, 7.11, 0.38], "Ga16": [7.73, 3.84, 4.41], "Ga17": [5.49, 0.43, 9.7], "Ga19": [9.1, 3.71, 1.69], "Ga20": [6.18, 4.58, 1.25], "Ga21": [10.13, 1.7, 10.07], "Ga22": [9.01, 9.69, 6.48], "Ga23": [0.79, 1.6, 7.47], "Ga24": [1.08, 8.44, 8.67], "Ga25": [3.74, 2.57, 8.11], "Ga26": [8.85, 9.48, 9.48], "Ga27": [7.4, 2.51, 9.53], "Ga28": [1.85, 6.81, 0.94], "Ga29": [4.5, 7.08, 2.26], "Ga30": [10.01, 6.15, 8.98], "Ga31": [4.61, 10.2, 2.2], "Ga32": [2.75, 4.24, 2.18], "Ga33": [7.18, 1.41, 1.61], "Ga35": [7.28, 6.51, 3.27], "Ga36": [9.98, 1.01, 3.49], "Ga37": [4.93, 4.9, 5.91], "Ga38": [6.43, 5.54, 8.76], "Ga39": [9.19, 3.78, 7.59], "Ga40": [2.6, 1.27, 5.06], "O43": [0.33, -0.19, 7.14], "O44": [8.75, 7.69, 3.08], "O45": [0.02, -0.14, -0.09], "O46": [7.01, 7.19, 9.22], "O47": [5.78, 4.19, 4.5], "O48": [6.09, 5.89, 6.96], "O49": [4.63, 3.87, 2.05], "O50": [2.48, 5.07, 0.46], "O51": [9.4, 3.16, 3.57], "O52": [5.59, 6.98, 3.87], "O53": [3.93, 1.55, 9.68], "O54": [7.14, 0.82, 10.47], "O55": [5.27, 1.36, 1.71], "O56": [2.82, 10.82, 1.64], "O57": [2.19, 2.8, 1.07], "O58": [0.35, 5.48, 5.04], "O60": [2.12, 4.07, 3.93], "O61": [7.52, 4.73, 2.67], "O62": [3.82, 7.2, 0.52], "O63": [6.3, 6.6, 1.51], "O64": [6.92, 2.13, 3.54], "O65": [9.84, 8.19, 8.61], "O66": [3.45, 5.99, 5.75], "O67": [3.8, 8.72, 3.08], "O68": [2.33, 9.48, 9.54], "O69": [1.49, 8.53, 1.5], "O72": [8.37, 0.31, 2.54], "O73": [7.96, 10.09, 8.0], "O75": [6.02, 1.86, 8.45], "O76": [0.1, 10.08, 3.11], "O77": [2.58, 1.67, 6.89], "O79": [8.99, 2.07, 8.68], "O80": [5.25, 4.94, 10.09], "O81": [4.79, 3.26, 6.74], "O82": [1.22, 6.86, 9.62], "O83": [7.38, 3.13, 0.8], "O84": [4.0, 1.52, 4.03], "O86": [7.36, 8.45, 6.14], "O90": [5.15, 9.6, 0.53], "O91": [2.22, 10.05, 4.86], "O93": [0.25, 6.26, 1.84], "O95": [9.94, 2.17, 1.16], "O96": [9.93, 8.29, 5.65], "O97": [7.64, 4.2, 8.83], "O98": [9.1, 5.79, 7.38], "O99": [8.2, 5.89, 4.83], "O100": [0.9, 1.81, 4.55], "O101": [10.53, 4.32, 8.91], "O102": [7.82, 3.24, 6.18], "P105": [9.61, 5.7, 0.65]}}, {"charge": "0", "unpaired_electrons": 1, "carriers": "on or beside the defect", "formation_energy_in_r2scan_ev": 5.45, "bonds_of_the_added_P": "Ga at 2.27, Ga at 2.35, Ga at 2.37, Ga at 2.40 Å", "atoms_with_most_spin": [{"atom": "P105", "spin": 0.48}, {"atom": "O101", "spin": 0.26, "from_the_added_atom_angstrom": 2.4, "bonds": "Ga at 1.88, Ga at 1.94, Ga at 2.14 Å"}], "unpaired_electrons_tried_in_either_method": [1], "starts": {"HSE06": 1, "r²SCAN": 18}, "largest_force_ev_per_angstrom": 0.015, "relaxed_positions_of_atoms_that_moved_over_0.15_angstrom": {"Ga4": [3.76, 7.57, 6.82], "Ga6": [1.39, 9.66, 0.39], "Ga7": [9.18, 9.23, 2.12], "Ga14": [1.34, 3.7, 10.02], "Ga15": [7.73, 6.95, 0.1], "Ga18": [3.14, 5.81, 9.61], "Ga19": [9.68, 3.96, 1.93], "Ga20": [5.79, 4.54, 0.89], "Ga21": [9.83, 1.66, 9.95], "Ga24": [1.28, 8.33, 8.49], "Ga26": [8.83, 9.29, 9.46], "Ga27": [7.06, 2.63, 9.39], "Ga28": [1.07, 6.37, 1.36], "Ga30": [10.21, 6.11, 8.64], "Ga32": [2.54, 4.26, 2.35], "Ga38": [6.08, 5.61, 8.52], "Ga39": [8.95, 3.7, 7.51], "Ga42": [4.13, 8.56, 9.85], "O43": [0.39, -0.11, 7.09], "O45": [-0.21, -0.17, -0.04], "O46": [6.9, 7.21, 8.97], "O49": [4.46, 3.95, 2.05], "O50": [2.23, 5.2, 0.46], "O54": [7.05, 0.91, 10.42], "O55": [4.58, 1.31, 2.23], "O56": [2.31, 10.58, 1.63], "O57": [1.99, 2.83, 1.21], "O59": [4.83, 8.85, 6.12], "O60": [2.42, 4.04, 4.28], "O61": [8.07, 4.58, 2.69], "O62": [4.08, 7.1, 0.46], "O63": [6.54, 6.23, 1.33], "O65": [10.07, 8.12, 8.71], "O68": [2.3, 9.3, 9.65], "O69": [1.12, 8.21, 1.52], "O70": [6.52, 0.53, 5.98], "O76": [0.12, 10.06, 3.2], "O78": [0.91, 1.91, 9.4], "O79": [8.69, 2.09, 8.59], "O80": [4.9, 4.94, 9.77], "O81": [4.78, 3.66, 6.94], "O82": [1.45, 6.53, 8.81], "O83": [6.91, 3.15, 0.59], "O88": [2.15, 8.41, 6.94], "O89": [2.68, 4.06, 8.82], "O93": [0.67, 4.95, 2.58], "O95": [9.52, 2.31, 1.0], "O96": [10.0, 8.32, 5.72], "O97": [7.34, 4.26, 8.57], "O98": [9.1, 5.7, 7.24], "O101": [10.25, 4.24, 9.12], "P105": [9.56, 5.61, 0.19]}}, {"charge": "−1", "unpaired_electrons": 0, "lowest_of_the_charges_tried_at_fermi_levels": "above 3.35 eV", "formation_energy_in_r2scan_ev": 7.22, "correction_included_in_hse06_ev": 0.06, "bonds_of_the_added_P": "Ga at 2.22, Ga at 2.23, Ga at 2.30, Ga at 2.32 Å", "unpaired_electrons_tried_in_either_method": [0], "starts": {"HSE06": 1, "r²SCAN": 8}, "largest_force_ev_per_angstrom": 0.022, "relaxed_positions_of_atoms_that_moved_over_0.15_angstrom": {"Ga6": [1.18, 9.63, 0.28], "Ga7": [9.18, 9.3, 2.15], "Ga14": [1.47, 3.61, 10.05], "Ga15": [7.68, 7.15, 0.1], "Ga18": [3.13, 5.8, 9.63], "Ga20": [5.8, 4.59, 0.91], "Ga21": [9.89, 1.93, 9.92], "Ga24": [1.23, 8.24, 8.56], "Ga26": [8.75, 9.7, 9.63], "Ga27": [7.04, 2.6, 9.38], "Ga28": [1.1, 6.43, 1.45], "Ga30": [10.17, 5.7, 8.79], "Ga32": [2.51, 4.26, 2.35], "Ga38": [6.12, 5.58, 8.55], "Ga39": [8.89, 3.56, 7.4], "O45": [-0.35, 0.14, 0.29], "O46": [6.85, 7.21, 8.97], "O50": [2.21, 5.2, 0.46], "O54": [7.05, 0.91, 10.41], "O57": [2.04, 2.8, 1.21], "O60": [2.42, 4.08, 4.28], "O61": [8.03, 4.62, 2.66], "O62": [4.09, 7.08, 0.5], "O63": [6.54, 6.3, 1.33], "O65": [10.31, 8.73, 9.18], "O68": [2.32, 9.23, 9.68], "O69": [1.1, 8.27, 1.6], "O74": [8.23, 8.87, 0.57], "O79": [8.66, 2.01, 8.54], "O80": [4.9, 4.95, 9.78], "O81": [4.77, 3.65, 6.93], "O82": [1.3, 6.44, 8.79], "O83": [6.84, 3.14, 0.58], "O88": [2.09, 8.4, 6.98], "O89": [2.72, 4.06, 8.81], "O93": [0.64, 4.89, 2.54], "O97": [7.36, 4.21, 8.57], "O101": [10.34, 3.88, 9.19], "P105": [9.58, 6.01, 0.24]}}]}